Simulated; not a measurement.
{"formula": "Ca2SiO4", "space_group": "Pnma", "property": "electronic permittivity and Born charges", "method": {"name": "HSE06 perturbation theory, with the ions held, on the structure from r²SCAN", "program": "dft", "known_error": "In our tests of HSE06 on 19 crystals without moments, the electronic permittivity was typically 2% from the measured one, and at worst 35% too low."}, "notes": ["The indices and the reflectance, at normal incidence, hold well below the gap and above the vibrations, and the polarisability is by Clausius and Mossotti's relation. A single permittivity is a mean over directions, and the single index and the reflectance follow from the mean electronic permittivity. The principal indices are listed lowest first, and the birefringence is their spread.", "Tensors have x along a and y in the plane of a and b, and a Born tensor is that of the atom at its site's listed position, with a row for each direction of the field. An element's sites are numbered in the structure's order.", "The structure's stability wasn't tested in HSE06.", "The remaining notes are on the crystal's structure and ground state.", "A crystal with this formula and space group has been made, but this one began from another, predicted structure, and needn't have the same arrangement of atoms.", "The gap in r²SCAN is typically 20 to 30% too narrow, by our tests."], "caution": "The crystal's structure or ground state is in some doubt; see the notes after the results.", "structure": {"cell": {"a": 9.698, "b": 7.015, "c": 5.345}, "sites": [["Ca", "4a", 0, 0, 0], ["Ca", "4c", 0.151, 0.25, 0.4904], ["Si", "4c", 0.3211, 0.25, 0.9917], ["O", "4c", 0.1527, 0.25, 0.9492], ["O", "4c", 0.3653, 0.25, 0.2892], ["O", "8d", 0.1181, 0.5609, 0.356]], "relaxed_in": "r²SCAN", "starting_structure": "a calculated one from the Materials Project"}, "values": {"electronic_permittivity": 2.88, "refractive_index": 1.7, "principal_refractive_indices": [1.694, 1.696, 1.7], "birefringence": 0.006, "reflectance_below_the_gap": 0.067, "electronic_polarisability_Å3_per_formula_unit": 8.36, "electronic_permittivity_tensor": [[2.88, 0, 0], [0, 2.87, 0], [0, 0, 2.89]], "born_charges_e": [{"site": "Ca1", "mean": 2.39, "tensor": [[2.4, 0.09, 0.15], [-0.02, 2.34, -0.09], [0.1, 0.08, 2.42]]}, {"site": "Ca2", "mean": 2.44, "tensor": [[2.39, 0, -0.09], [0, 2.54, 0], [-0.14, 0, 2.4]]}, {"site": "Si", "mean": 2.95, "tensor": [[2.9, 0, 0], [0, 2.99, 0], [-0.02, 0, 2.96]]}, {"site": "O1", "mean": -1.97, "tensor": [[-2.52, 0, -0.04], [0, -1.66, 0], [-0.06, 0, -1.73]]}, {"site": "O2", "mean": -1.93, "tensor": [[-1.85, 0, -0.17], [0, -1.56, 0], [-0.16, 0, -2.38]]}, {"site": "O3", "mean": -1.94, "tensor": [[-1.66, -0.24, -0.27], [-0.22, -2.33, -0.28], [-0.24, -0.31, -1.84]]}]}, "measured": ["Measured: refractive index 1.642 (powder, at 589 nm, least principal value, petrographic microscope).", "Measured: refractive index 1.654 (γ, at 589 nm, greatest principal value).", "Measured: refractive index 1.645 (γ (shannonite), at 589 nm, middle principal value).", "Measured: size of the birefringence 0.012 (γ)."], "ground_state": {"method": "r²SCAN", "program": "dft", "energy_above_hull_meV_per_atom": 40, "magnetic_order": "none"}, "notes_on_the_results": {"notes": ["The remaining notes are on the crystal's structure and ground state.", "The crystal lies 40 meV per atom above another structure of this formula, a measured one (COD 9014595) in space group Pnma too but with its atoms arranged differently."]}, "run_times": {"this_property": ["HSE06 single point (28 atoms, 8 k-points): 9 s on 16 vCPUs (AMD EPYC).", "HSE06 DFPT permittivity and Born charges with their ground state (28 atoms, 8 k-points, further k-points of its own for the field's response): 63 s on 16 vCPUs (AMD EPYC).", "Together these used 19 vCPU-minutes."]}}